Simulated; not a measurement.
{"formula": "InGaO3", "space_group": "P6_3/mmc", "property": "point defect", "of": {"defect": "Mg on In's site"}, "method": {"name": "DD-RSH-CAM supercell at one k-point, with the atoms relaxed from where r²SCAN left them after a search in PBEsol, and corrected for its size, with r²SCAN's changes of energy in a larger supercell of 190 atoms", "program": "VASP 6.6.1, with our DFT code for the band gap and the permittivities, and pydefect 0.10.1 for the correction", "known_error": "Four deep acceptors' levels were 0.4 to 1.2 eV deeper than measured; those tests had no larger supercell and no relaxation in the hybrid."}, "notes": ["Charges from +3 to −1 were calculated, in a supercell of 90 atoms whose images lie 10.0 Å apart. There, at one mean-value k-point, away from Γ, VASP relaxed 22 defect structures with PBEsol, and then, with r²SCAN, the best at each charge that the defect held. A relaxation stops, often at its first step in the second functional, once it is predicted to gain under 4 meV more in the first or 8 meV in the second, and that gain is counted. One that runs out of steps may have up to 50 meV left. The size correction (after Kumagai and Oba) uses a static permittivity of 9.6 to 16.1 by axis.", "Only the nearest neighbours are listed, so longer bonds may be left out.", "In our tests on nine oxides of Zn, Cd or main-group metals, DD-RSH-CAM's gap was always wider than the measured one, by 0.7 eV on average. So this gap may be too wide, and levels may lie nearer one edge or both than is given.", "The remaining notes are on the crystal's structure and ground state.", "The gap of an oxide of Zn, Cd, In or tetravalent Sn in r²SCAN is often half the real one."], "caution": "Some of these results are doubtful; see the notes after them.", "values": {"host_band_gap_eV": 4.49, "stable_charges": null, "transition_levels": [{"charges": "+2/0", "above_valence_band_eV": null, "below_conduction_band_eV": null}, {"charges": "0/-1", "above_valence_band_eV": 1.89, "below_conduction_band_eV": 2.6}], "capture_of_a_carrier": {"charge_before": 0, "captures": "electron", "zero_phonon_line_eV": 2.6, "relaxation_energy_eV": 1.28, "mean_phonon_energy_meV": 56, "huang_rhys_factor": 22.7, "classical_barrier_to_nonradiative_capture_eV": 0.34, "emission_peak_if_radiative_eV": 1.32, "emission_width_at_300_K_eV": 0.71}}, "structure": {"cell": {"a": 3.321, "c": 12.045}, "sites": [["In", "2a", 0, 0, 0], ["Ga", "2c", "1/3", "2/3", 0.25], ["O", "2b", 0, 0, 0.25], ["O", "4f", "1/3", "2/3", 0.0875]], "relaxed_in": "r²SCAN", "starting_structure": "a measured one from the Crystallography Open Database"}, "ground_state": {"method": "r²SCAN", "program": "our DFT code", "energy_above_hull_meV_per_atom": 0, "magnetic_order": "none"}, "notes_on_the_results": {"notes": ["VASP then relaxed the perfect cell and six of the defect's structures in DD-RSH-CAM, on the same lattice. The perfect cell's atoms hardly moved. The valence-band top is the perfect cell's highest level, moved by r²SCAN's step from its k-point to the true top, and the gap of 4.5 eV is DD-RSH-CAM's by our DFT code. DD-RSH-CAM's share of exact exchange falls from 100% at short range to 24% at long range, which is the inverse of the crystal's electronic permittivity, and is half way between at 0.3 Å.", "The study in r²SCAN has these doubts. The closed shell at a charge of +1 came out unstable beside a stable open one, from whose structure it wasn't started. So a lower form or spin of it may have been missed, and its energy and levels aren't settled. By this method a hole also traps itself in the perfect crystal, by 0.58 eV, so no more than the rest of its depth binds it to the defect. The hybrid started only from its structures, so a level beside a charge of +1 isn't settled here either.", "With r²SCAN, VASP also relaxed the states that are stable or nearly so in a larger supercell, of 190 atoms whose images lie 13.8 Å apart, and corrected them likewise. That changed their energies by 0.00 eV at +2, +0.02 eV at +1, −0.08 eV at 0 and −0.01 eV at −1. DD-RSH-CAM wasn't run in that cell, and its energies at those charges are given the same changes.", "As the Fermi level rises through the gap, the defect's charge seems to go from +2 to 0, then −1. (+2/0) isn't settled, and came out 1.55 eV above the valence-band top and 2.94 eV below the conduction-band bottom. It takes more than one electron at once (negative U), and there the charge +1 lies 0.42 eV higher. (0/−1) lies 1.89 eV above the valence-band top and 2.60 eV below the conduction-band bottom.", "Counting from the valence-band top, the study from r²SCAN's energies, in HSE06's gap of 3.3 eV, has (+2/0) unsettled at 0.37 eV; (0/−1) at 0.94 eV. That puts (0/−1) 2.33 eV below HSE06's conduction-band bottom. That study's energy at a charge of 0 isn't plain r²SCAN's, whose self-interaction tends to spread a carrier. The trapped hole's energy is taken from its orbital, as calculated in the same structure without that carrier. Not all of that study's levels are settled.", "At a charge of −1, it has 6 O at 2.17 Å, where In had 6 O at 2.19 Å. At a charge of 0, with one unpaired electron and 77% of the atoms' spin on one O, it has 6 O at 2.13 to 2.19 Å, where In had 6 O at 2.19 Å. At a charge of +2, with one unpaired electron and 96% of the atoms' spin on two O, it has 6 O at 1.96 to 2.18 Å, where In had 6 O at 2.19 Å (of which 1 O is now 2.65 Å away), and lies 0.7 Å off the site, and 2 O atoms have moved 1.0 Å off their sites, and two O have formed a bond of 1.30 Å.", "At a charge of +3 the run of a structure that isn't among the stable ones in r²SCAN didn't finish soundly, and is left out.", "The defect's own relaxation in DD-RSH-CAM gained 0.30 eV at +2, 0.24 eV at +1, 0.27 eV at 0 and 0.03 eV at −1. With self-interaction taken out, the study in r²SCAN traps a hole 0.94 eV from the valence-band top, at a charge of 0. Methods can differ by half an eV or more on such a carrier, even on one structure.", "At a charge of 0 the defect can capture an electron from the conduction-band bottom, which frees 2.60 eV. The atoms then move, by 2.3 amu^½ Å in mass-weighted distance, and give 1.28 eV to phonons, so the emission peaks at 1.32 eV. Of that relaxation, 0.23 eV is the correction for the cell's size, mostly for the ions' polarisation beyond it. The motion and its forces are only those within the cell. By the forces that set off that motion, the phonons' mean energy is 56 meV, and so the Huang–Rhys factor is 23. That makes the band 0.63 eV wide at half its height in the cold, and 0.71 eV at 300 K. The two states' parabolas cross 0.34 eV up, which is the classical barrier to capture without light. Any error in DD-RSH-CAM's gap passes into these energies. Stiff modes rule the phonons' mean energy, so the Huang–Rhys factor is a lower bound. This hybrid's light wasn't checked against measurement."]}, "run_times": {"this_property": ["Our DFT code, r²SCAN DFPT permittivity and Born charges with their ground state (10 atoms, 192 k-points, further k-points of its own for the field's response): 15 s on 16 vCPUs (AMD EPYC).", "Our DFT code, RPA@r²SCAN dielectric matrix at one q-point with its ground state (10 atoms, 9 k-points, 1,033 empty bands, 150 eV screening cutoff): 6 s on 16 vCPUs (AMD EPYC).", "Our DFT code, DD-RSH-CAM single point (10 atoms, 98 k-points): 25 s on 16 vCPUs (AMD EPYC).", "Our DFT code, DD-RSH-CAM's screened stand-in single point with band energies (10 atoms, 98 k-points, bands at 5 k-points): 49 s on 16 vCPUs (AMD EPYC).", "Our DFT code, r²SCAN single point (10 atoms, 98 k-points): 6 s on 4 vCPUs (Intel Xeon Platinum 8259CL).", "Our DFT code, HSE06 single point with band energies (10 atoms, 98 k-points, bands at 5 k-points): 22 s on 16 vCPUs (AMD EPYC).", "Our DFT code, r²SCAN single point with band energies (10 atoms, 243 k-points, bands at 4 k-points): 4 s on 4 vCPUs (AMD EPYC 9R05).", "Our DFT code, r²SCAN DFPT Γ-point phonons, permittivity and Born charges with their ground state (10 atoms, 192 k-points, further k-points of its own for the field's response): 4 s on one H100 GPU.", "pydefect, finite-size charge corrections, 38 runs: 2 to 4 s each on 4 vCPUs (AMD EPYC), summing to 1.7 min.", "Its runs, timed or not, include those on the perfect crystal, and the semilocal search for the defect's structures."]}}